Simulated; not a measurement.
{"formula": "C14H8Cl2O2", "space_group": "P2/c", "property": "spin–orbit splittings at the band edges", "method": {"name": "r²SCAN with spin–orbit coupling", "program": "dft", "known_error": "In our tests on 11 semiconductors with no atom heavier than tellurium, r²SCAN's split-off energies were typically 5% under the measured ones (in Carrier and Wei, arXiv:cond-mat/0403409), while its gaps are usually too narrow, and its spin splittings have had only one test against measurement (Sakano et al., arXiv:1205.3005)."}, "notes": ["The bands, and so the gap, were made self-consistent with spin–orbit coupling, with no atom moved.", "The crystal has an inversion, which with time reversal keeps every level twofold, so no band's spins are split.", "Coordinates of k are in the reciprocal axes of the conventional cell.", "The remaining notes are on the crystal's structure and ground state.", "In a crystal of molecules, the gap in r²SCAN+rVV10 was typically 35 to 45% narrower than by G₀W₀ in our tests."], "values": {"r²SCAN_gap_without_the_coupling_eV": 2.35, "r²SCAN_gap_with_the_coupling_eV": 2.35, "valence_top_at": "zone-boundary point k = (0.5, 0, 0)", "conduction_bottom_at": "zone-boundary point k = (0.5, 0, 0)", "valence_spin_splitting_meV": 0, "valence_spin_splitting_coefficient_α_eV_Å": 0, "conduction_spin_splitting_meV": 0, "conduction_spin_splitting_coefficient_α_eV_Å": 0}, "structure": {"cell": {"a": 5.894, "b": 3.744, "c": 25.95, "beta": 101.97}, "sites": [["C", "4g", 0.0141, 0.1114, 0.4164], ["C", "4g", 0.0233, 0.0536, 0.1778], ["C", "4g", 0.0745, 0.0769, 0.7781], ["C", "4g", 0.1038, -0.0046, 0.8737], ["C", "4g", 0.2052, 0.2676, 0.0929], ["C", "4g", 0.2405, 0.2191, 0.1858], ["C", "4g", 0.333, 0.3255, 0.1434], ["H", "4g", 0.1103, 0.0725, 0.4563], ["H", "4g", 0.2728, 0.1214, 0.8799], ["H", "4g", 0.3377, 0.2674, 0.2253], ["H", "4g", 0.5006, 0.455, 0.15], ["O", "4g", 0.2621, 0.2282, 0.784], ["Cl", "4g", 0.3217, 0.3991, 0.0397]], "relaxed_in": "r²SCAN+rVV10", "starting_structure": "a measured one from the Crystallography Open Database"}, "ground_state": {"method": "r²SCAN+rVV10", "program": "dft", "energy_above_hull_meV_per_atom": 269, "magnetic_order": "none"}, "notes_on_the_results": {"notes": ["Without the coupling, neither edge is a threefold level that lies clear of the other bands, so no split-off energy is given.", "The remaining notes are on the crystal's structure and ground state.", "Its volume ends 5% smaller than in the measured structure from which it began. The calculation leaves out thermal and zero-point expansion."]}, "run_times": {"this_property": ["r²SCAN single point, 2 runs (52 atoms): 7 s (20 k-points) and 13 s (70 k-points) on 16 vCPUs (AMD EPYC).", "r²SCAN single point with band energies, 2 runs (52 atoms, 20 k-points): 9 s (bands at 11 k-points) and 12 s (bands at 52 k-points) on 16 vCPUs (AMD EPYC).", "r²SCAN+SOC single point with band energies (52 atoms, 20 k-points, with a search for the band edges over many further k-points): 24 s on 16 vCPUs (AMD EPYC).", "Together these used 17 vCPU-minutes."]}}